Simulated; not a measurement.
{"formula": "La3Pd3Zn8", "space_group": "Immm", "property": "optical response and colour of a metal", "method": {"name": "r²SCAN", "program": "dft", "known_error": "In our tests on 21 metals, its reflectance near 633 nm missed the measured one by 4 percentage points in the median, but by 19 to 28 in copper, TiN and AuAl₂, and in an earlier test by 38 in VN."}, "notes": ["The spectrum is that of independent particles, without local fields or spin–orbit coupling. The free electrons' damping isn't calculated, but taken as 0.1 eV. The transitions between bands are smeared by 0.1 eV, and their lifetimes, which would smooth peaks and dips, are left out.", "A reflectance is a flat surface's at normal incidence, and the colour is that of its mirror reflection in daylight. They and ε are means over polarisations. The film is free-standing and has that mean ε, and the sunlight is AM1.5G. The sphere is far smaller than the wavelength, and a value for a range is a mean over photon energy.", "r²SCAN misplaces the f levels of La, so the transitions from or to them are unreliable.", "The lowest plasmon is taken as the first energy at which ε₁ rises through zero with an ε₂ under 2, or under 5 if that zero is sharp. The strongest peak of energy loss can lie far higher. Over 8 eV ε₁ often grazes zero, so the plasmon can be many eV wide, and another zero could have counted. Its energy hasn't been tested against measurement."], "structure": {"cell": {"a": 4.35, "b": 9.436, "c": 13.033}, "sites": [["La", "2a", 0, 0, 0], ["La", "4i", 0, 0, 0.3237], ["Pd", "2d", 0.5, 0, 0.5], ["Pd", "4h", 0, 0.2323, 0.5], ["Zn", "8l", 0, 0.2765, 0.1228], ["Zn", "8l", 0, 0.3572, 0.3214]], "relaxed_in": "r²SCAN", "starting_structure": "a calculated one from the Alexandria database"}, "values": {"unscreened_plasma_energy_of_free_electrons_eV": 3.59, "least_unscreened_plasma_energy_over_polarisations_eV": 3.05, "polarisation_of_plasmon_and_onset": "along a", "lowest_plasmon_eV": 12.32, "interband_onset_eV": null, "reflectance_percent": {"450 nm": 55, "550 nm": 59, "633 nm": 58, "650 nm": 59}, "permittivity_at_633_nm": {"ε1": -5.4, "ε2": 17}, "interband_ε2": {"0.5 eV": 103, "0.75 eV": 70, "1 eV": 43, "1.25 eV": 32, "1.5 eV": 21, "2 eV": 17, "3 eV": 10, "5 eV": 6.5}, "plasmonic_quality_−ε1/ε2_at_633_nm": 0.33, "colour_CIELAB": {"L*": 81, "a*": -1, "b*": 3, "C*": 3}, "sunlight_absorbed_by_an_opaque_piece_percent": 35, "daylight_through_a_10_nm_film_percent": 27, "width_of_hyperbolic_range_eV": 0.0, "absorption_of_a_small_sphere_in_water_um2_per_um3": {"400 to 700 nm": 20, "700 to 1350 nm": 4.8}, "mean_interband_ε2_from_800_to_2500_nm": 50}, "ground_state": {"method": "r²SCAN", "program": "dft", "energy_above_hull_meV_per_atom": 34, "magnetic_order": "none"}, "notes_on_the_results": {"notes": ["The free electrons' plasma energy is 3.59 eV (4.5 along a, 3.1 along b and 3.1 along c). The plasmon is given for light polarised along a, where the crystal conducts best. That polarisation's ε₁ first rises through zero at 4.03 eV, but with an ε₂ of 6.0 that is too damped to count as a plasmon. The lowest zero that is sharp, or has little loss, is the plasmon at 12.32 eV.", "For light polarised along a, the ε₂ of the transitions between bands is already over 1 at 0.3 eV, the lowest energy that is looked at, so no onset is given. A clear window, in which it stays under 1 just above the plasmon, is looked for only where the plasmon lies under 5 eV.", "At 633 nm, depending on the polarisation, it reflects 63% along a, 57% along b and 55% along c, a contrast of 7 points by the unrounded values.", "The absorption of a small sphere of it in water has no strong, clear peak between 0.5 and 5 eV, but rises to 78 μm² per μm³ by 5 eV. The sphere's plasmon needs ε₁ near −3.5 and a small ε₂.", "From 4.28 eV to 4.65 eV, ε₁ is negative for one polarisation and positive for another, and that is the widest of several such stretches. But to count as hyperbolic it has to be larger in size than ε₂ in both, and no such range is 0.05 eV wide. Within that stretch it comes nearest at 4.52 eV, where ε is 0.99 + 7.3i along a, −1.7 + 7.9i along b and −1.6 + 7.8i along c."]}, "run_times": {"this_property": ["r²SCAN single point with independent-particle optics (14 atoms, 288 k-points, 144-point k-mesh for the optics, 223 bands, k·p interpolation between the k-points): 68 s on 16 vCPUs (AMD EPYC)."]}}